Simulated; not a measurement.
{"title": "On β-ZrF₄(100) with one added ZrF₄ unit, Al(CH₃)₃ hands one CH₃ to one Zr atom that has 2 already, and leaves with one of the surface's halogen atoms", "sort": "barrier of a ligand exchange", "process": "A model of a step in thermal atomic layer etching. Materials and reagents are varied systematically, so this pair needn't be a known or workable etch.", "equation": "F* + Al(CH₃)₃ → CH₃* + AlF(CH₃)₂", "notation": "A star marks what is bound to the surface. Each gas is the one written molecule, though some would condense or form dimers, as those of Al and Ga do strongly.", "surface": "β-ZrF₄(100) with one added ZrF₄ unit. The reacting atom is the added Zr. Before any exchange it has 6 F as neighbours, of which 2 F are terminal. Only paths that hand the ligand to that atom were searched. It already carries 2 CH₃ in place of as many of the surface's F, in the lowest form that a search with the potential and DFT's relaxations found.", "series": [{"series": "On fluorides and fluorinated surfaces, Al(CH₃)₃ hands one CH₃ to a metal atom that has 2 already, and leaves with one of the surface's halogen atoms", "what_changes": "the surface", "here": "β-ZrF₄(100) with one added ZrF₄ unit"}, {"series": "On β-ZrF₄(100) with one added ZrF₄ unit, Al(CH₃)₃ hands one CH₃ after another to one Zr atom", "what_changes": "the number that the atom has already", "here": 2}], "method": {"slab": "The slab was cut from the crystal, at r²SCAN+rVV10's lattice, as a stoichiometric and nonpolar one whose ending the learned potential PET-MAD chose. Both its sides were relaxed in r²SCAN+rVV10 before its lowest atoms were held. One formula unit was then put on top, in the lowest place that the potential found, as a model of a rough surface. A search with that potential then led to a lower form of its top, which DFT confirmed and relaxed. For this record DFT relaxed all but the 54 held atoms of the slab's 171 (Zr₃₃C₂H₆F₁₃₀), in a periodic cell of 12.59 by 12.59 Å at 75° (1.54 nm²) that is 32.5 Å high.", "dft": "Plane-wave PAW DFT, with a cutoff of 570 eV (around which the plane waves fade out), the Γ point alone, Gaussian smearing of 0.02 eV and a dipole correction. Each gas is one molecule in a box, at the same cutoff. Structures were converged on r²SCAN+rVV10's own forces, to 0.03 eV/Å unless a doubt says otherwise, by our optimiser, in which a learned potential only chooses the next point. Each energy is then a single point with a search for lower electronic states, magnetic ones included. The values in HSE06-D3(BJ), rev-vdW-DF2, RPBE and ωB97M-V are such single points on r²SCAN+rVV10's structures, and not those methods' own minima or saddles. RPBE has no dispersion term, so can put a state that dispersion binds, as it does a large adsorbed molecule, far too high.", "search": "Paths were searched with the potential PET-MAD (PET-MAD-S 1.6, learned from r²SCAN without spin), with D3(BJ) added. From 48 choices of reacting atoms it relaxed 316 poses with the bonds half made, tried to climb from 54 of them to saddles, and drove the bonds from 30 other starts, and found 22 paths, repeats included. The choices were of these sorts: Al goes to a bridging F of the same Zr atom; Al goes to a bridging F that isn't bonded to that Zr atom; Al goes to a terminal F that isn't bonded to that Zr atom. 2 of the lowest paths were then tried in the DFT run that was kept. The record gives one that runs downhill from the gas if there is one, and otherwise the lowest, preferring those without side reactions. Each saddle has a negative curvature in DFT, and was followed down on both sides. A lower path, or another reaction altogether, may exist. Any barrier between the gas and the path's start wasn't searched for in DFT. Where a path's products lie above its saddle, it was ranked mostly by their energy in the potential. The potential also searched for deeper bound states, from about 30 starts in which the ligand had already passed.", "zero_point_terms": "They are harmonic, from the vibrations of 16 atoms at and around the reacting bonds, with all the others held.", "warnings": "The optimiser's points go through the program's interface for dynamics, which can warn of a trajectory's energy whenever the search jumps to an unrelated structure. A real change of electronic state at a given structure shows against its single point, and is then listed as a doubt."}, "known_errors": ["This sort missed our check against the temperatures at which chlorosilanes begin to exchange Cl for F on fluoride powders, which tests only an order. Over 14 cases, the path's highest point over the free reagent in r²SCAN+rVV10 put 16 of 22 like pairs (73%) in the measured order, where the mark was 75% and chance gives 50%. No other reagent or sort of surface was tested. Si(CH₃)₄, which doesn't react, lay above SiCl₄ on 5 of the 5 fluorides that have both values, where the mark was 5 of 6. No single step's measured barrier was found.", "A search with twice the effort and another seed led DFT to a highest saddle or a product over 0.1 eV lower in 8 of 28 repeated cases (by up to 1.19 eV), and to another sort of outcome in 3. On bare oxides alone, it found a lower one in 4 of 7. A finer k-mesh changed 14 cases' energies by 0.003 eV on average (0.4% of their mean size), and by at most 0.01.", "Molecules and crystals passed our check of the changes between like cases, against measured or tabulated enthalpies, which include the vibrations that these energies lack. r²SCAN+rVV10's mean errors, with their shares of the enthalpies' mean size, were 0.17 eV (5%) for 19 sublimations of halides, 0.10 eV (9%) for 13 gaseous dimers and adducts, 0.31 eV (33%) for 9 gas reactions that each exchange two to four F for Cl (half of it from InF₃ alone) and 0.33 eV (35%) for 4 reactions that form gaseous acetylacetonates. In the first two groups its values mostly lie above the enthalpies. On r²SCAN+rVV10's structures the four shares were 4, 8, 50 and 52% in HSE06-D3(BJ); 11, 10, 39 and 46% in rev-vdW-DF2; 43, 42, 41 and 53% in RPBE; 4, 5, 35 and 24% in ωB97M-V.", "Energies are electronic ones, extrapolated to no smearing, with no zero-point, thermal or entropy terms and no spin–orbit coupling. They hold for this slab and coverage, and the slab's size wasn't varied for this case."], "doubts": ["Some of these results are doubtful; see the notes after them."], "reacting_bonds": {"site_and_mechanism": "Al goes to a terminal F that isn't bonded to that Zr atom", "bonds_to_form": ["C181–Zr159", "Al172–F146"], "bonds_to_break": ["Al172–C181"]}, "outcome": "One saddle was found on the path. This path's largest rise is from the adsorbed complex to the products apart. Off this path, a larger rise is the leaving molecule's desorption (with any later settling of the surface), after the exchange, from the most strongly bound state that a separate search found.", "values": [{"quantity": "barrier", "definition": "The energy of the saddle less that of the adsorbed complex. The path itself starts 0.33 eV above the latter, and no barrier between those two was calculated.", "eV": {"r²SCAN+rVV10": 1.14, "HSE06-D3(BJ)": 1.18, "rev-vdW-DF2": 0.95, "RPBE": 0.55, "ωB97M-V": 1.04}, "agreement": "The slab's 4 methods with dispersion span 0.23 eV, or 20% of r²SCAN+rVV10's value.", "zero_point_term_to_add_eV": {"r²SCAN+rVV10": -0.04}}, {"quantity": "saddle's energy from the gas", "definition": "The energy of the saddle less that of the reactants apart. It's negative where the saddle lies below the gas's level.", "eV": {"r²SCAN+rVV10": -0.16, "HSE06-D3(BJ)": -0.05, "rev-vdW-DF2": 0.0, "RPBE": 0.82, "ωB97M-V": -0.22}, "agreement": "The slab's 4 methods with dispersion span 0.22 eV, or 138% of r²SCAN+rVV10's value. RPBE, without dispersion, has the opposite sign to r²SCAN+rVV10.", "zero_point_term_to_add_eV": {"r²SCAN+rVV10": 0.06}}, {"quantity": "reverse barrier", "definition": "The energy of the saddle less that of the path's end.", "eV": {"r²SCAN+rVV10": 0.56, "HSE06-D3(BJ)": 0.53, "rev-vdW-DF2": 0.5, "RPBE": 0.49, "ωB97M-V": 0.52}, "agreement": "The slab's 4 methods with dispersion span 0.06 eV, or 11% of r²SCAN+rVV10's value.", "zero_point_term_to_add_eV": {"r²SCAN+rVV10": -0.01}}, {"quantity": "largest rise", "definition": "Each method's own largest rise from one state to a later one, between the reactants and the products, among the path's states that it calculated. In r²SCAN+rVV10 it's from the adsorbed complex to the products apart.", "eV": {"r²SCAN+rVV10": 1.41, "HSE06-D3(BJ)": 1.36, "rev-vdW-DF2": 1.11, "RPBE": 0.82, "ωB97M-V": 1.33}, "agreement": "The slab's 4 methods with dispersion span 0.30 eV, or 21% of r²SCAN+rVV10's value.", "zero_point_term_to_add_eV": {"r²SCAN+rVV10": -0.11}}, {"quantity": "adsorption energy", "definition": "The energy of the adsorbed complex less that of the reactants apart. It's negative where the gas binds. That state is a chemically bound adduct, with Al172–F144 formed. Only places near the reacting sites were searched.", "eV": {"r²SCAN+rVV10": -1.3, "HSE06-D3(BJ)": -1.23, "rev-vdW-DF2": -0.95, "RPBE": 0.27, "ωB97M-V": -1.26}, "agreement": "The slab's 4 methods with dispersion agree on the sign, and span 0.35 eV, or 27% of r²SCAN+rVV10's value. RPBE, without dispersion, has the opposite sign to r²SCAN+rVV10.", "zero_point_term_to_add_eV": {"r²SCAN+rVV10": 0.1}}, {"quantity": "reaction energy", "definition": "The energy of the products apart less that of the reactants apart. It's negative where the step releases energy. The surface after was relaxed from this path's end, and may not be in its lowest form.", "eV": {"r²SCAN+rVV10": 0.11, "HSE06-D3(BJ)": 0.13, "rev-vdW-DF2": 0.16, "RPBE": 0.42, "ωB97M-V": 0.07}, "agreement": "The slab's 4 methods with dispersion agree on the sign, and span 0.09 eV, or 82% of r²SCAN+rVV10's value. RPBE, without dispersion, has the same sign as r²SCAN+rVV10.", "zero_point_term_to_add_eV": {"r²SCAN+rVV10": -0.01}}, {"quantity": "reaction energy before anything leaves", "definition": "The energy of the path's end less that of the reactants apart.", "eV": {"r²SCAN+rVV10": -0.71, "HSE06-D3(BJ)": -0.59, "rev-vdW-DF2": -0.5, "RPBE": 0.33, "ωB97M-V": -0.73}, "agreement": "The slab's 4 methods with dispersion agree on the sign, and span 0.23 eV, or 32% of r²SCAN+rVV10's value. RPBE, without dispersion, has the opposite sign to r²SCAN+rVV10.", "zero_point_term_to_add_eV": {"r²SCAN+rVV10": 0.06}}, {"quantity": "desorption energy of what leaves", "definition": "The energy of the products apart less that of the path's end. It includes the surface's relaxation afterwards, and no barrier to it was searched for.", "eV": {"r²SCAN+rVV10": 0.82, "HSE06-D3(BJ)": 0.71, "rev-vdW-DF2": 0.66, "RPBE": 0.09, "ωB97M-V": 0.81}, "agreement": "The slab's 4 methods with dispersion agree on the sign, and span 0.16 eV, or 20% of r²SCAN+rVV10's value. RPBE, without dispersion, has the same sign as r²SCAN+rVV10.", "zero_point_term_to_add_eV": {"r²SCAN+rVV10": -0.08}}, {"quantity": "energy of the deepest bound state that a separate search found", "definition": "From the reactants apart. The potential proposed it, and DFT relaxed it. The way into it wasn't calculated. In it the exchange is done, and the molecule that is to leave is still adsorbed. It has the bonds Zr21–F146 2.18, Zr30–C181 2.19, F146–Al172 1.76, F148–Al172 1.82, Al172–C173 1.96 and Al172–C177 1.93 Å.", "eV": {"r²SCAN+rVV10": -1.79, "HSE06-D3(BJ)": -1.57, "rev-vdW-DF2": -1.26, "RPBE": 0.25, "ωB97M-V": -1.79}, "agreement": "The slab's 4 methods with dispersion agree on the sign, and span 0.53 eV, or 30% of r²SCAN+rVV10's value. RPBE, without dispersion, has the opposite sign to r²SCAN+rVV10."}, {"quantity": "rise from that state", "definition": "The energy of the leaving gas and the surface after the step, less that state's. It is the leaving molecule's desorption (with any later settling of the surface), after the exchange, from the most strongly bound state that a separate search found. It matters only if the molecule reaches that state. The other values count from the path's own states.", "eV": {"r²SCAN+rVV10": 1.91, "HSE06-D3(BJ)": 1.69, "rev-vdW-DF2": 1.42, "RPBE": 0.17, "ωB97M-V": 1.86}, "agreement": "The slab's 4 methods with dispersion span 0.49 eV, or 26% of r²SCAN+rVV10's value."}], "rate_constants": {"about": "log₁₀ of rates in s⁻¹ over one saddle at one site, by harmonic transition-state theory. Each takes its method's energies, and r²SCAN+rVV10's quantum vibrations of the atoms that the zero-point terms cover, with those under 50 cm⁻¹ raised to that. The spread is that of the methods with dispersion. It isn't the whole error, since tunnelling, other paths, anharmonic motion and the other atoms' entropy are left out. None is given where a barrier is too low for the theory, or from a molecule that the method binds by under 3kT. They haven't been checked against measurements, and aren't rates of growth or etching.", "tables": [{"of": "From the gas over the saddle. It's for a free site and an ideal gas at 1 Torr, and holds while adsorbed molecules mostly desorb again. None is given where they would mostly fill the site. The products lie above this saddle, so the whole step can be far slower.", "rates": [{"celsius": 150, "log10_per_second": {"r²SCAN+rVV10": null, "HSE06-D3(BJ)": -0.8, "rev-vdW-DF2": -1.4, "RPBE": -11.3, "ωB97M-V": null}}, {"celsius": 250, "log10_per_second": {"r²SCAN+rVV10": 0.2, "HSE06-D3(BJ)": -0.8, "rev-vdW-DF2": -1.3, "RPBE": -9.2, "ωB97M-V": 0.8}, "spread_in_decades": 2.1}, {"celsius": 350, "log10_per_second": {"r²SCAN+rVV10": 0.1, "HSE06-D3(BJ)": -0.7, "rev-vdW-DF2": -1.1, "RPBE": -7.8, "ωB97M-V": 0.6}, "spread_in_decades": 1.7}]}, {"of": "From the adsorbed complex over the saddle. The molecule can desorb instead, so this doesn't rank gases by how readily they react. The products lie above this saddle, so the whole step can be far slower.", "rates": [{"celsius": 150, "log10_per_second": {"r²SCAN+rVV10": -0.2, "HSE06-D3(BJ)": -0.6, "rev-vdW-DF2": 2.2, "RPBE": null, "ωB97M-V": 1.0}, "spread_in_decades": 2.8}, {"celsius": 250, "log10_per_second": {"r²SCAN+rVV10": 2.4, "HSE06-D3(BJ)": 2.0, "rev-vdW-DF2": 4.3, "RPBE": null, "ωB97M-V": 3.4}, "spread_in_decades": 2.3}, {"celsius": 350, "log10_per_second": {"r²SCAN+rVV10": 4.1, "HSE06-D3(BJ)": 3.8, "rev-vdW-DF2": 5.7, "RPBE": null, "ωB97M-V": 4.9}, "spread_in_decades": 1.9}]}, {"of": "Backwards from the path's end over the saddle. The molecule can desorb instead, so this doesn't rank gases by how readily they react.", "rates": [{"celsius": 150, "log10_per_second": {"r²SCAN+rVV10": 6.2, "HSE06-D3(BJ)": 6.5, "rev-vdW-DF2": 6.9, "RPBE": null, "ωB97M-V": 6.6}, "spread_in_decades": 0.7}, {"celsius": 250, "log10_per_second": {"r²SCAN+rVV10": 7.4, "HSE06-D3(BJ)": 7.7, "rev-vdW-DF2": 8.0, "RPBE": null, "ωB97M-V": 7.8}, "spread_in_decades": 0.6}, {"celsius": 350, "log10_per_second": {"r²SCAN+rVV10": 8.3, "HSE06-D3(BJ)": 8.5, "rev-vdW-DF2": 8.8, "RPBE": null, "ωB97M-V": 8.6}, "spread_in_decades": 0.5}]}]}, "notes": ["Once the gas had left, the ligand moved to another atom, from Zr159 to Zr30.", "The bond Al172–F146 is already made at the path's start, so the reagent is chemically bound there, and any barrier to that bond's forming is unknown.", "The first search's path had its top at +0.37 eV from the reactants apart in r²SCAN+rVV10, and a saddle at which none of the step's bonds was clearly changing. So the search was repeated from another seed. This record gives the second path. The first's reaction energy is +1.24 eV."], "states": {"about": "All of these are r²SCAN+rVV10's, unless a key names another method. An atom's number is its place in the cell, and a bonded neighbour is any atom within about 1.3 times the sum of the covalent radii, which at a saddle can be a mere contact. Energies count from the surface before the step, with any arriving gas far away. An imaginary wavenumber is from DFT's curvature along a direction that the optimiser's model gave, so its size is a lower limit. Stiff vibrations are the harmonic ones above 1300 cm⁻¹, of the atoms around the reacting bonds alone. A slab's gap and edges are those of the whole thin slab at its k-points, surface states and underside included, so they aren't the material's own. Where a molecule has no bound empty level, its LUMO is a state of its box. The dipole is the whole cell's, and is positive where its positive end is on top. A bond is called parted once it's over a fifth longer than at first, so its atoms can still be bonded neighbours.", "in_order": [{"state": "the surface before the step", "is": "a minimum", "bonded_neighbours_Å": {"F146": "Zr30 1.88", "Zr159": "F162 2.14, F163 2.22, F160 2.23, F161 2.23, F147 2.27, C164 2.20, C168 2.20"}, "bader_charges_e": {"F146": -0.65, "Zr159": 2.52}, "gap_eV": {"r²SCAN+rVV10": 2.0, "HSE06-D3(BJ)": 2.99}, "band_edges_from_the_vacuum_eV": {"r²SCAN+rVV10": {"highest_filled": -6.84, "lowest_empty": -4.85}, "HSE06-D3(BJ)": {"highest_filled": -7.49, "lowest_empty": -4.5}}, "dipole_e_Å": 0.34}, {"state": "the arriving gas", "is": "a molecule of AlC₃H₉", "lengths_Å": {"Al172–C181": 1.95}, "bonded_neighbours_Å": {"Al172": "C173 1.95, C177 1.95, C181 1.95", "C181": "H184 1.09, H182 1.09, H183 1.10, Al172 1.95"}, "bader_charges_e": {"Al172": 2.35, "C181": -0.75}, "homo_lumo_gap_eV": {"r²SCAN+rVV10": 5.76, "HSE06-D3(BJ)": 6.42}}, {"state": "the adsorbed complex", "is": "a minimum off the path, the lowest that was found with the gas whole, which may lie at another site", "energy_eV": -1.3, "lengths_Å": {"Al172–C181": 1.95, "Al172–F144": 1.84, "C177–Zr23": 2.35}, "bonded_neighbours_Å": {"Zr23": "F113 2.08, F161 2.10, F136 2.10, F115 2.11, F126 2.13, F119 2.14, F112 2.24, C177 2.35", "F144": "Al172 1.84, Zr24 2.07", "Al172": "F144 1.84, C173 1.93, C181 1.95, C177 2.22", "C177": "H180 1.08, H178 1.09, H179 1.09, Al172 2.22, Zr23 2.35", "C181": "H183 1.09, H182 1.09, H184 1.09, Al172 1.95"}, "bader_charges_e": {"Zr23": 2.83, "F144": -0.84, "Al172": 2.41, "C177": -0.73, "C181": -0.76, "sum over the atoms from the gas": 0.33}, "gap_eV": {"r²SCAN+rVV10": 2.1, "HSE06-D3(BJ)": 3.13}, "dipole_e_Å": 0.56, "other_bonds_since_the_reactants": "Zr23–C177, Zr30–F163 and F144–Al172 formed"}, {"state": "the path's start", "is": "a minimum", "energy_eV": -0.97, "lengths_Å": {"C181–Zr159": 2.6, "Al172–F146": 1.93, "Al172–C181": 2.04}, "other_bonds_since_the_reactants": "Zr8–F113 and Zr23–F163 formed, and Zr22–F113 and Zr159–F163 parted"}, {"state": "the saddle", "is": "a saddle", "energy_eV": -0.16, "lengths_Å": {"C181–Zr159": 2.29, "Al172–F146": 1.77, "Al172–C181": 3.32}, "angles_deg": {"Al172–C181–Zr159": 152, "C181–Al172–F146": 68}, "imaginary_wavenumber_per_cm": 80, "bonded_neighbours_Å": {"F146": "Al172 1.77, Zr30 2.09", "Zr159": "C164 2.21, C168 2.22, C181 2.29, F162 2.34, F147 2.34, F161 2.41, F160 2.44", "Al172": "F146 1.77, C177 1.92, C173 1.92", "C181": "H184 1.09, H183 1.10, H182 1.10, Zr159 2.29"}, "bader_charges_e": {"F146": -0.85, "Zr159": 2.41, "Al172": 2.39, "C181": -0.47}, "gap_eV": {"r²SCAN+rVV10": 1.79, "HSE06-D3(BJ)": 2.78}, "dipole_e_Å": 0.8, "other_bonds_since_the_reactants": "Zr8–F113 and Zr23–F163 formed, and Zr22–F113 and Zr159–F163 parted"}, {"state": "the path's end", "is": "a minimum", "energy_eV": -0.71, "lengths_Å": {"C181–Zr159": 2.24, "Al172–F146": 1.85, "Al172–C181": 4.23}, "bonded_neighbours_Å": {"F146": "Al172 1.85, Zr30 2.06", "Zr159": "C164 2.20, C168 2.21, C181 2.24, F147 2.38, F162 2.39, F161 2.42, F160 2.53", "Al172": "F146 1.85, F145 1.87, C177 1.93, C173 1.93", "C181": "H184 1.09, H183 1.10, H182 1.10, Zr159 2.24"}, "bader_charges_e": {"F146": -0.83, "Zr159": 2.38, "Al172": 2.46, "C181": -0.47}, "gap_eV": {"r²SCAN+rVV10": 1.52, "HSE06-D3(BJ)": 2.51}, "dipole_e_Å": 0.4, "other_bonds_since_the_reactants": "Zr8–F113, Zr23–F163 and F145–Al172 formed, and Zr22–F113 and Zr159–F163 parted"}, {"state": "the surface after the step", "is": "a minimum", "lengths_Å": {"C181–Zr159": 4.84}, "stiff_vibrations_per_cm": [1390, 1405, 2973, 3057, 3098], "bonded_neighbours_Å": {"Zr159": "F162 2.12, F161 2.14, F160 2.14, F147 2.26, F163 2.73, C168 2.20, C164 2.20", "C181": "H184 1.09, H183 1.09, H182 1.10, Zr30 2.18"}, "bader_charges_e": {"Zr159": 2.49, "C181": -0.53}, "gap_eV": {"r²SCAN+rVV10": 2.31, "HSE06-D3(BJ)": 3.31}, "band_edges_from_the_vacuum_eV": {"r²SCAN+rVV10": {"highest_filled": -6.93, "lowest_empty": -4.62}, "HSE06-D3(BJ)": {"highest_filled": -7.56, "lowest_empty": -4.25}}, "dipole_e_Å": 0.54, "other_bonds_since_the_reactants": "Zr8–F113, Zr23–F163 and Zr30–C181 formed, and Zr22–F113 and Zr159–F163 parted"}, {"state": "the leaving gas", "is": "a molecule of AlC₂H₆F", "lengths_Å": {"Al172–F146": 1.66}, "bonded_neighbours_Å": {"F146": "Al172 1.66", "Al172": "F146 1.66, C177 1.94, C173 1.94"}, "bader_charges_e": {"F146": -0.89, "Al172": 2.41}, "homo_lumo_gap_eV": {"r²SCAN+rVV10": 6.16, "HSE06-D3(BJ)": 6.68}}]}, "structures": {"about": "Positions in Å of the reacting groups and the atoms that hold them, with the vacuum along +z. The minima and saddles are r²SCAN+rVV10's. The slab is periodic in its plane, so two bonded atoms may be printed a cell apart.", "the path's start": "Zr30 7.38 5.91 17.84; F145 3.35 5.22 18.96; F146 6.84 5.45 19.71; F147 11.51 7.76 18.69; Zr159 9.79 8.91 19.75; F160 7.80 9.76 18.86; F161 10.83 10.43 18.62; F162 8.75 7.36 18.44; C164 11.14 8.28 21.37; C168 9.42 10.70 20.98; Al172 6.80 6.03 21.55; C173 7.64 4.51 22.45; H174 7.00 3.62 22.44; H175 8.59 4.23 22.00; H176 7.84 4.73 23.51; C177 4.94 6.56 21.79; H178 4.26 5.71 21.70; H179 4.77 7.01 22.77; H180 4.63 7.31 21.05; C181 8.10 7.55 21.19; H182 8.94 6.96 20.80; H183 7.54 8.16 20.48; H184 8.37 8.09 22.10", "the saddle": "Zr30 7.41 5.95 17.75; F145 3.58 5.25 18.96; F146 6.54 5.25 19.52; F147 11.49 7.71 18.70; Zr159 9.74 8.72 19.88; F160 7.77 9.75 18.89; F161 10.80 10.45 18.58; F162 8.76 7.39 18.24; C164 11.09 7.95 21.45; C168 9.51 10.56 21.09; Al172 5.62 5.34 21.03; C173 5.91 3.64 21.89; H174 5.43 2.84 21.31; H175 6.97 3.38 21.94; H176 5.50 3.60 22.90; C177 4.51 6.85 21.42; H178 3.50 6.49 21.62; H179 4.86 7.38 22.30; H180 4.45 7.57 20.60; C181 8.16 7.48 20.98; H182 8.45 6.42 20.88; H183 7.16 7.66 20.56; H184 8.14 7.72 22.05", "the path's end": "Zr30 7.42 5.95 17.83; F145 3.71 5.34 19.04; F146 6.43 5.25 19.51; F147 11.56 7.72 18.70; Zr159 9.82 8.78 19.94; F160 7.78 9.81 18.85; F161 10.84 10.49 18.57; F162 8.77 7.37 18.31; C164 11.26 8.10 21.46; C168 9.57 10.67 21.06; Al172 4.87 5.15 20.49; C173 4.77 3.33 21.12; H174 4.35 2.63 20.40; H175 5.75 2.95 21.40; H176 4.14 3.27 22.02; C177 4.63 6.77 21.52; H178 3.64 6.76 21.98; H179 5.36 6.83 22.33; H180 4.71 7.69 20.94; C181 8.27 7.62 21.05; H182 8.50 6.55 20.98; H183 7.25 7.79 20.67; H184 8.26 7.87 22.12", "the deeper bound state": "Zr21 5.94 9.69 18.03; Zr30 7.31 5.82 17.95; F146 6.09 11.04 19.74; F147 11.59 7.85 18.69; F148 7.30 13.28 19.00; Zr159 9.76 8.91 19.41; F160 7.83 9.56 18.86; F161 10.96 10.52 18.64; F162 8.64 7.25 18.77; C164 10.20 7.60 21.12; C168 9.41 10.39 21.00; Al172 6.12 12.73 20.27; C173 4.39 13.45 19.68; H174 4.07 14.40 20.10; H175 4.40 13.57 18.59; H176 3.63 12.72 19.98; C177 6.88 12.98 22.02; H178 6.44 12.30 22.75; H179 7.96 12.81 22.05; H180 6.70 13.99 22.38; C181 6.90 4.97 19.92; H182 7.70 5.12 20.66; H183 6.79 3.89 19.78; H184 5.96 5.36 20.33"}, "notes_on_the_results": {"doubts": ["By the path's start, Zr8–F113 formed, and Zr22–F113 parted too. The equation doesn't show that, and the energies include it.", "At the path's start F113 has already moved 1.5 Å, and bonded to a new metal atom. That move's saddle wasn't sought, and may be the higher one.", "At the saddle none of the step's own bonds is clearly forming or breaking: each is either well beyond a bond's length or little changed by the unstable mode, in which Al172 moves most. So it's either a very loose saddle or that of another motion on the way, such as a group's turning. Values that rest on it are this path's, and a better path may lie lower.", "In the adsorbed complex, from which the barrier counts, the gas is bonded to Zr23 and F144 and not to the reacting site. In r²SCAN+rVV10 0.33 eV of that value is its move from there to the path's start."]}, "run_times": ["search for low forms with the learned potential PET-MAD and D3(BJ), 3 runs (168 to 174 atoms): 2,890 to 3,595 s each on 16 vCPUs (AMD EPYC).", "r²SCAN+rVV10 relaxation, with the learned potential PET-MAD choosing the steps, 21 runs (165 to 184 atoms): 142 to 989 s each on 16 vCPUs (AMD EPYC, AMD EPYC 9755, Intel Xeon, Intel Xeon 6975P-C, Intel Xeon Platinum 8488C).", "r²SCAN+rVV10 single point, with a search for lower electronic states, 27 runs (165 to 184 atoms): 165 to 787 s each on 16 vCPUs (AMD EPYC, AMD EPYC 9755, Intel Xeon, Intel Xeon 6975P-C, Intel Xeon Platinum 8259CL, Intel Xeon Platinum 8488C).", "search for a molecule's low forms with the learned potential OrbMol-v2, 2 runs (10 to 13 atoms): 18 s each on 8 vCPUs (AMD EPYC).", "search for the step's paths with the learned potential PET-MAD and D3(BJ), 2 runs (184 atoms): 14,955 to 15,171 s each on 16 vCPUs (AMD EPYC, Intel Xeon).", "r²SCAN+rVV10 relaxation of a molecule in the DFT code, with the learned potential PET-MAD choosing the steps, 4 runs (10 to 13 atoms): 19 to 46 s each on 8 vCPUs (AMD EPYC, AMD EPYC 9755).", "r²SCAN+rVV10 single point of a molecule in the DFT code, with a search for lower electronic states, 6 runs (10 to 13 atoms): 24 to 50 s each on 8 vCPUs (AMD EPYC, AMD EPYC 9755).", "r²SCAN+rVV10 search for saddles and their ends in the DFT code, with the learned potential PET-MAD choosing the steps, 2 runs (184 atoms): 3,574 to 5,850 s each on 16 vCPUs (Intel Xeon 6975P-C).", "rev-vdW-DF2 single point of a molecule in the DFT code, with a search for lower electronic states, 5 runs (10 to 13 atoms): 19 to 33 s each on 8 vCPUs (AMD EPYC, AMD EPYC 9755, Intel Xeon).", "RPBE single point of a molecule in the DFT code, with a search for lower electronic states, 5 runs (10 to 13 atoms): 8 to 19 s each on 8 vCPUs (AMD EPYC, AMD EPYC 9755).", "HSE06-D3(BJ) single point of a molecule in the DFT code, with a search for lower electronic states, 5 runs (10 to 13 atoms): 16 to 46 s each on 8 vCPUs (AMD EPYC, AMD EPYC 9755).", "ωB97M-V single point of a molecule in the DFT code, with a search for lower electronic states, 3 runs (10 to 13 atoms): 102 to 118 s each on 8 vCPUs (AMD EPYC, AMD EPYC 9755, Intel Xeon).", "rev-vdW-DF2 single point, with a search for lower electronic states, 5 runs (165 to 184 atoms): 112 to 309 s each on 16 vCPUs (AMD EPYC, Intel Xeon, Intel Xeon 6975P-C).", "RPBE single point, with a search for lower electronic states, 5 runs (165 to 184 atoms): 90 to 226 s each on 16 vCPUs (AMD EPYC, Intel Xeon Platinum 8488C).", "HSE06-D3(BJ) single point, with a search for lower electronic states, 2 runs (171 to 184 atoms): 35 to 36 s each on one H100.", "ωB97M-V single point, with a search for lower electronic states, 2 runs (171 to 184 atoms): 85 to 96 s each on one H100.", "rev-vdW-DF2 single points on 4 structures in the DFT code, with a search for lower electronic states, 2 runs (184 atoms): 555 to 772 s each on 16 vCPUs (AMD EPYC, Intel Xeon 6975P-C).", "RPBE single points on 4 structures in the DFT code, with a search for lower electronic states, 2 runs (184 atoms): 360 to 629 s each on 16 vCPUs (AMD EPYC, Intel Xeon 6975P-C).", "HSE06-D3(BJ) single points on 4 structures in the DFT code, with a search for lower electronic states, 2 runs (184 atoms): 121 to 123 s each on one H100.", "ωB97M-V single points on 4 structures in the DFT code, with a search for lower electronic states, 2 runs (184 atoms): 321 to 361 s each on one H100.", "r²SCAN+rVV10 force constants by finite differences in the DFT code, 8 runs (171 to 184 atoms): 317 to 3,409 s each on 16 vCPUs (AMD EPYC, AMD EPYC 9755, Intel Xeon, Intel Xeon 6975P-C, Intel Xeon Platinum 8488C).", "r²SCAN+rVV10 force constants by finite differences in the DFT code, 3 runs (10 to 13 atoms): 368 to 507 s each on 8 vCPUs (AMD EPYC, AMD EPYC 9755, Intel Xeon).", "search for bound states with the learned potential PET-MAD and D3(BJ) (184 atoms): 540 s on 16 vCPUs (Intel Xeon).", "HSE06-D3(BJ) single point, with a search for lower electronic states, 3 runs (165 to 174 atoms): 26 to 28 s each on one H200.", "ωB97M-V single point, with a search for lower electronic states, 3 runs (165 to 174 atoms): 68 to 80 s each on one H200.", "r²SCAN+rVV10 relaxation of a molecule in the DFT code, with the learned potential OrbMol-v2 choosing the steps, 2 runs (10 to 13 atoms): 20 to 28 s each on 16 vCPUs (AMD EPYC).", "a run of the DFT code that needed more memory, 2 runs (10 to 13 atoms): 31 to 49 s each on 8 vCPUs (AMD EPYC).", "ωB97M-V single point of a molecule in the DFT code, with a search for lower electronic states, 2 runs (10 to 13 atoms): 19 s each on one H200."]}